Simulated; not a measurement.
{"formula": "Nd3MnAlS7", "space_group": "P6_3", "property": "band gap and magnetic moments under pressure", "method": {"name": "r²SCAN, from cells of slightly less and more volume with the shape and atoms relaxed, at 0 K", "program": "our DFT code", "known_error": "In our tests of r²SCAN on nine mostly stiff crystals without moments, the gap's dE/d ln V was on average 1.0 eV from the measured one and its dE/dP 7 meV per GPa, though a soft crystal's error per GPa can be many times that, and those tests say nothing of a magnet's slopes; none of those tests used our PAW files with 4f in the core."}, "notes": ["With 4f held in the core, the band edges are those of the other electrons, and the real crystal may have a 4f level between them.", "The remaining notes are on the crystal's structure and ground state.", "Nd is calculated as trivalent, with its 4f electrons held in the core, so their moment and levels are left out. Its PAW file is pslibrary's, regenerated with an added f projector that was set by agreement with VASP.", "r²SCAN can choose the wrong magnetic order, or give one to a crystal that really has none."], "caution": "Some of these results are doubtful; see the notes after them.", "values": {"gap_slope_with_pressure_meV_per_GPa": -1.2, "gap_slope_with_log_volume_eV": 0.08, "least_direct_gap_slope_with_log_volume_eV": 0.42, "log_moment_slope_with_log_volume": 0.17, "hydrostatic_bulk_modulus_GPa": 61.1}, "structure": {"cell": {"a": 10.009, "c": 6.146}, "sites": [["Nd", "6c", 0.1466, 0.3774, 0], ["Mn", "2a", 0, 0, 0.3016], ["Al", "2b", "1/3", "2/3", 0.4213], ["S", "2b", "1/3", "2/3", 0.783], ["S", "6c", 0.0951, 0.2373, 0.565], ["S", "6c", 0.0981, 0.5776, 0.2735]], "relaxed_in": "r²SCAN", "starting_structure": "a calculated one from the Materials Project"}, "ground_state": {"method": "r²SCAN", "program": "our DFT code", "energy_above_hull_meV_per_atom": 0, "band_gap_eV": 1.93, "magnetic_order_without_4f_moments": "antiferromagnetic"}, "notes_on_the_results": {"notes": ["With 2% less and more volume (steps of 0.02 in ln V), and the shape and atoms relaxed, in the same magnetic order, the pressure changes by +1.27 and −1.17 GPa, which is a bulk modulus of 61.1 GPa. Each 1% of volume changes a by 0.24% and c by 0.51%.", "The r²SCAN gap changes by −1 meV when squeezed and by +2 meV when stretched, so dE/d ln V is 0.08 eV and dE/dP is −1.2 meV per GPa.", "The least direct gap changes by −12 meV when squeezed and by +5 meV when stretched, so its dE/d ln V is 0.42 eV and its dE/dP is −6.9 meV per GPa. The two sides differ, so that slope is rough.", "The integral of the spin density's size, which is 0.39 μB per atom, changes by −0.34% when squeezed and by +0.33% when stretched, so d ln m/d ln V is 0.17.", "A slope of under 1 eV in the volume is within the method's error, so even its sign is unsure.", "The remaining notes are on the crystal's structure and ground state.", "Without a U, the gap in r²SCAN of a compound with moments on an open d shell can be several times too narrow."]}, "run_times": {"this_property": ["Our DFT code, r²SCAN relaxation in a fixed cell, 5 runs (24 atoms, 96 k-points, spin-polarised): from 66 s (3 steps) to 92 s (5 steps) on 16 vCPUs (AMD EPYC), summing to 6.6 min.", "Our DFT code, r²SCAN single point with band energies, 3 runs (24 atoms, 96 k-points, bands at 42 k-points, spin-polarised): 55 to 96 s each on 16 vCPUs, summing to 3.5 min.", "Together these used 2.7 vCPU-hours."]}}